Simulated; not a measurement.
{"formula": "LiRuGa2", "space_group": "Fm-3m", "property": "plasma frequency and Fermi velocity", "method": {"name": "r²SCAN", "program": "The DFT code and BoltzTraP2 26.3.1", "known_error": "In our tests on 28 metals, its plasma frequencies missed the measured ones by 13% in the median and were mostly too high, most of all in the magnets Fe and FeSn, at 1.7 and 2.6 times the measured."}, "notes": ["BoltzTraP2 interpolated the bands from 145 irreducible k-points. The sums over the Fermi surface are at 300 K, without spin–orbit coupling. The plasma frequency is Drude's, unscreened. All electrons are taken to have one mean free path λ, which isn't calculated. Correlations that make electrons heavier are left out.", "The remaining notes are on the crystal's structure and ground state.", "A real form can lie above another if it is made at high pressure or temperature. DFT can also misrank two forms, as r²SCAN puts rutile above anatase, and hcp Co above bcc."], "values": {"plasma_frequency_eV": 6.73, "rms_fermi_velocity_1e5_m_per_s": 7.77, "resistivity_times_mean_free_path_1e-16_ohm_m2": 8.76}, "structure": {"cell": {"a": 6.001}, "sites": [["Li", "4a", 0, 0, 0], ["Ru", "4b", 0.5, 0.5, 0.5], ["Ga", "8c", 0.25, 0.25, 0.25]], "relaxed_in": "r²SCAN", "starting_structure": "a measured one from the Crystallography Open Database"}, "ground_state": {"method": "r²SCAN", "program": "dft", "energy_above_hull_meV_per_atom": 50, "magnetic_order": "none"}, "notes_on_the_results": {"notes": ["On their own k-mesh, these sums have 0.39 states per eV and atom at the Fermi level.", "The remaining notes are on the crystal's structure and ground state.", "The crystal lies 50 meV per atom above another structure of this formula, one from OQMD in space group P4/mmm."]}, "run_times": {"this_property": ["r²SCAN single point with band energies, 3 runs (4 atoms, 9×9×9 k-mesh): from 4 s (bands at 56 k-points) to 9 s (bands at 320 k-points) on 4 vCPUs (AMD EPYC), summing to 19 s.", "BoltzTraP2, band interpolation and Boltzmann transport, 2 runs (4 atoms, 3 bands): 8 s (56 irreducible k-points) and 8 s (145 irreducible k-points) on 4 vCPUs (Intel Xeon).", "Together these used 2.3 vCPU-minutes."]}}